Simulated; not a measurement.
{"formula": "As4S3", "space_group": "Pnma", "property": "the elastic constants, and the bulk, shear and Young's moduli", "method": {"name": "small strains, starting from the crystal as relaxed in r²SCAN+D4", "program": "our DFT code", "run_in": "r²SCAN+D4", "as_run": ["Our DFT code strained the relaxed crystal, in r²SCAN+D4."], "in_general": "The cell is strained slightly along each independent direction, its atoms are relaxed, and the elastic constants are read from the stresses, in the ground state's own method and magnetic order. The moduli are Hill's means for a dense polycrystal at 0 K. They say how a perfect crystal gives at first, and nothing of when it yields or breaks. Our DFT code, VASP or ABINIT gives the forces and stresses, and our own scripts fit the constants to them. Outside our DFT code they also relax the atoms, and they correct VASP's stress for its cutoff.", "caveats": ["The moduli of chains, molecules or separate atoms can depend strongly on how dispersion forces are treated. In our tests on seven such crystals, rVV10 multiplied r²SCAN's bulk modulus by 1.0 to 2.1, most in a noble gas and least in those with hydrogen bonds.", "Another known form has the same space group, so a measurement may be of that."]}, "notes": ["Our DFT code strained the relaxed crystal, in r²SCAN+D4.", "The moduli of chains, molecules or separate atoms can depend strongly on how dispersion forces are treated. In our tests on seven such crystals, rVV10 multiplied r²SCAN's bulk modulus by 1.0 to 2.1, most in a noble gas and least in those with hydrogen bonds."], "values": {"bulk_modulus_in_GPa": 10, "shear_modulus_in_GPa": 5, "Young's_modulus_in_GPa": 14}, "structure": {"cell": {"a": 9.191, "b": 7.998, "c": 10.249}, "sites": [["As", "4c", 0.0182, 0.25, 0.0723], ["As", "4c", 0.1585, 0.25, 0.5589], ["As", "8d", 0.1495, 0.594, 0.7816], ["S", "4c", 0.3957, 0.25, 0.6139], ["S", "8d", 0.1658, 0.0389, 0.414]], "relaxed_in": "r²SCAN+D4", "starting_structure": "a measured one from the Crystallography Open Database"}, "notes_on_the_results": {"notes": ["Elastic constants in GPa (atoms relaxed under strains of about 1%, x along a and y in the plane of a and b): C₁₁ = 17.5, C₁₂ = 7.2, C₁₃ = 6.7, C₂₂ = 12.7, C₂₃ = 9.1, C₃₃ = 14.1, C₄₄ = 7.8, C₅₅ = 8.5, C₆₆ = 7.3.", "A polycrystal, by Hill's mean: bulk modulus 10.0 GPa, shear modulus 5.4 GPa, Young's modulus 13.8 GPa, Poisson's ratio 0.27.", "A scan of these strained cells with the program dftd4 found no sharp step in D4."]}, "run_times": {"this_calculation": ["Our DFT code, r²SCAN+D4 relaxation in a fixed cell for the elastic constants, 7 runs (28 atoms, 36 k-points): from 10 s (1 step) to 84 s (5 steps) on 16 vCPUs, summing to 5.5 min.", "dftd4, D4 dispersion coefficients under strain (28 atoms): 2 s on 4 vCPUs (AMD EPYC).", "Together these used 87 vCPU-minutes."]}}